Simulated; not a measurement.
{"formula": "SrPt2CuAl", "space_group": "I-4m2", "property": "relaxed structure and formation energy", "method": {"name": "r²SCAN", "program": "our DFT code", "known_error": "On alloys and other crystals with few anions or none in our tests, it missed measured formation enthalpies by 0.05 eV per atom and volumes by 1.5% on average. Its competing phases and elements may have used any of our builds. Put on one zero, their energies agreed within 0.13 meV per atom in nine of ten, but about one magnetic run in fifty ended in another state."}, "notes": ["A learned potential took the relaxation's first steps, and DFT finished it. No distortion of lower symmetry was looked for, except any that an order of spins or orbitals brings, so the crystal may be unstable against one.", "The values with spin–orbit coupling rest on a further run, with no atom moved. All the others leave it out. In our tests on six compounds, our DFT code and VASP differed by 0.01 eV per atom on average in the coupling's effect on the formation energy.", "The hull is built from a list of measured and predicted phases of these elements, in the same method. Most of those were relaxed by a learned potential and then loosely by DFT, which in a few left the potential's cell as it was.", "In our tests the cohesive energies of 22 transition metals missed by 0.4 eV per atom on average, and a compound carries its elements' errors in proportion.", "The states at the Fermi level are averaged over about 0.1 eV.", "The formation energy is relative to fcc Sr (ferromagnetic in r²SCAN, unlike the real metal; the moments lower that metal by about 8 meV per Sr atom), fcc Pt, fcc Cu and fcc Al.", "Our list of phases has no other structure of this formula, so none was compared."], "values": {"formation_energy_eV_per_atom": -0.75, "energy_above_hull_meV_per_atom": 94, "cohesive_energy_eV_per_atom": 4.88, "band_gap_eV": 0.0, "states_at_fermi_level_per_eV_per_atom": 0.42, "unenhanced_sommerfeld_coefficient_mJ_per_K2_per_mol_of_atoms": 1.0, "density_g_per_cm3": 9.84, "volume_Å3_per_atom": 19.18, "magnetic_order": "none", "formation_energy_with_spin_orbit_eV_per_atom": -0.721, "band_gap_with_spin_orbit_eV": 0.0, "states_at_fermi_level_with_spin_orbit_per_eV_per_atom": 0.43, "dimensions_of_bonding": 3, "is_polar": false, "nearest_neighbours_Å": {"Pt–Al": 2.53, "Pt–Cu": 2.53, "Sr–Pt": 3.22}, "neighbours": {"Sr": "8 Pt at 3.22 Å, 4 Cu at 3.48 Å and 4 Al at 3.48 Å", "Pt": "2 Cu at 2.53 Å, 2 Al at 2.53 Å, 1 Pt at 2.68 Å and 4 Sr at 3.22 Å", "Cu": "4 Pt at 2.53 Å, 4 Al at 2.92 Å and 4 Sr at 3.48 Å [distorted cuboctahedron]", "Al": "4 Pt at 2.53 Å, 4 Cu at 2.92 Å and 4 Sr at 3.48 Å [distorted cuboctahedron]"}, "lowest_mixture_of_other_formulas": [{"formula": "SrPt3Al2", "space_group": "P6/mmm", "share_of_atoms": 0.6, "formation_energy_eV_per_atom": -1.106}, {"formula": "SrPt", "space_group": "P6_3/mmc", "share_of_atoms": 0.2, "formation_energy_eV_per_atom": -0.902, "structure_is_by_analogy": true}, {"formula": "Cu", "share_of_atoms": 0.2}], "energy_above_that_mixture_meV_per_atom": 94}, "structure": {"cell": {"a": 4.135, "c": 11.219}, "sites": [["Sr", "2a", 0, 0, 0], ["Pt", "4e", 0, 0, 0.3805], ["Cu", "2c", 0, 0.5, 0.25], ["Al", "2d", 0, 0.5, 0.75]], "relaxed_in": "r²SCAN", "before_relaxation": {"source": "a calculated one from the Alexandria database", "space_group": "I-4m2", "cell": {"a": 4.159, "c": 11.378}, "sites": [["Sr", "2a", 0, 0, 0], ["Pt", "4e", 0, 0, 0.3812], ["Cu", "2c", 0, 0.5, 0.25], ["Al", "2d", 0, 0.5, 0.75]]}}, "notes_on_the_results": {"notes": ["No lower state came from starting with parallel spins."]}, "run_times": {"relaxation_and_ground_state": ["The learned potential PET-MAD, first guess at the structure, which DFT may not use (5 atoms): 14 s on 4 vCPUs (AMD EPYC).", "Our DFT code, r²SCAN single point, 5 runs (5 atoms): from 7 s (100 k-points, spin-polarised) to 14 s (400 k-points, spin-polarised, light settings) on 4 vCPUs (AMD EPYC), summing to 55 s.", "Our DFT code, r²SCAN relaxation, 2 runs (5 atoms, 5 steps): 14 s (400 k-points) and 22 s (864 k-points) on 4 vCPUs (AMD EPYC).", "Our DFT code, r²SCAN single point with band energies (5 atoms, 512 k-points, bands at 187 k-points): 22 s on 4 vCPUs (AMD EPYC).", "Our DFT code, r²SCAN single point with density of states (5 atoms, 243 k-points, 1,944-point k-mesh for the density of states): 15 s on 4 vCPUs (AMD EPYC).", "Our DFT code, r²SCAN+SOC single point with density of states (5 atoms, 243 k-points, 1,944-point k-mesh for the density of states): 16 s on 16 vCPUs (AMD EPYC).", "Together these used 14 vCPU-minutes."]}}